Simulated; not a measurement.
{"formula": "MgAgZn2", "space_group": "Pmmn", "property": "plasma frequency and Fermi velocity", "method": {"name": "r²SCAN", "program": "The DFT code and BoltzTraP2 26.3.1", "known_error": "In our tests on 28 metals, its plasma frequencies missed the measured ones by 13% in the median and were mostly too high, most of all in the magnets Fe and FeSn, at 1.7 and 2.6 times the measured."}, "notes": ["BoltzTraP2 interpolated the bands from 1790 irreducible k-points. The sums over the Fermi surface are at 300 K, without spin–orbit coupling. The plasma frequency is Drude's, unscreened. All electrons are taken to have one mean free path λ, which isn't calculated. Correlations that make electrons heavier are left out."], "structure": {"origin_choice": 2, "cell": {"a": 4.536, "b": 5.694, "c": 4.96}, "sites": [["Mg", "2a", 0.25, 0.25, 0.1509], ["Ag", "2b", 0.25, 0.75, 0.1781], ["Zn", "4e", 0.25, 0.5038, 0.6546]], "relaxed_in": "r²SCAN", "starting_structure": "a calculated one from the Open Quantum Materials Database"}, "values": {"plasma_frequency_eV": 7.36, "rms_fermi_velocity_1e5_m_per_s": 11.7, "resistivity_times_mean_free_path_1e-16_ohm_m2": 11.1, "lowest_plasma_frequency_eV": 6.6, "highest_plasma_frequency_eV": 7.77, "resistivity_times_mean_free_path_along_best_axis_1e-16_ohm_m2": 10.5, "resistivity_times_mean_free_path_along_worst_axis_1e-16_ohm_m2": 12.6}, "ground_state": {"method": "r²SCAN", "program": "dft", "energy_above_hull_meV_per_atom": 41, "magnetic_order": "none"}, "notes_on_the_results": {"notes": ["The plasma frequency is 7.77 eV along a, 7.66 along b and 6.60 along c, with a root mean square of 7.36. On their own k-mesh, these sums have 0.24 states per eV and atom at the Fermi level.", "The resistivity times λ is 10.5 × 10⁻¹⁶ Ω m² along b, 10.6 along a and 12.6 along c, with a harmonic mean of 11.1."]}, "run_times": {"this_property": ["r²SCAN single point with band energies (8 atoms, 360 k-points, bands at 108 k-points): 19 s on 4 vCPUs (AMD EPYC).", "r²SCAN single point with band energies, 7 runs (8 atoms, 360 k-points): from 9 s (bands at 275 k-points) to 16 s (bands at 895 k-points) on 16 vCPUs (AMD EPYC), summing to 84 s.", "BoltzTraP2, band interpolation and Boltzmann transport, 4 runs (8 atoms): from 9 s (5 bands, 275 irreducible k-points) to 21 s (6 bands, 1,790 irreducible k-points) on 4 vCPUs (Intel Xeon), summing to 55 s.", "Together these used 27 vCPU-minutes."]}}